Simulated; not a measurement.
{"formula": "DyCu3Mn4O12", "space_group": "Im-3", "property": "magnetic ground state among collinear orders", "method": {"name": "r²SCAN+U (U = 1.7 eV on Mn)", "program": "our DFT code", "known_error": "On oxides and halides with a U in our tests, it told rightly whether a magnet has a net moment or is an antiferromagnet in 158 of 184, missed measured ordered moments by 0.3 μB on average, and gave an order to 10 of 11 that really have none. Its competing phases and elements may have used any of our builds. Put on one zero, their energies agreed within 0.13 meV per atom in nine of ten, but about one magnetic run in fifty ended in another state."}, "notes": ["The moments are spins alone, and a site's is that within a sphere whose radius is about 0.4 of its atom's shortest bond.", "The polarisation is averaged over about 0.1 eV.", "Dy is calculated as trivalent, with its 4f electrons held in the core, so their moment and levels are left out. Its PAW file is pslibrary's, regenerated with an added f projector that was set by agreement with VASP.", "r²SCAN binds monovalent Cu in oxides too weakly against divalent Cu and the metal, by about 0.1 eV for each Cu atom in our test against measurement. So it makes Cu₂O unstable against CuO and Cu, though the real one is stable."], "caution": "Some of these results are doubtful; see the notes after them.", "values": {"magnetic_order_without_4f_moments": "ferrimagnetic", "kind_of_order_is_decided_in_this_method": true, "net_moment_without_4f_moments_μB_per_formula_unit": 10.0, "magnetisation_without_4f_moments_T": 0.61, "site_moments_without_4f_moments_μB": {"Cu": -0.64, "Mn": 2.88, "O": -0.1}, "spin_polarisation_at_fermi_level_percent_without_4f_moments": 100, "whole_band_gap_of_the_insulating_spin_eV": 2.02, "list_of_orders": [{"order": "the ground state's order (spins opposed in all of the Cu–Mn pairs at 3.15 Å and none of the Mn–Mn pairs at 3.64 Å)", "energy_meV_per_magnetic_atom": -48}, {"order": "spins opposed in 2/3 of the Cu–Mn pairs at 3.15 Å and none of the Mn–Mn pairs at 3.64 Å", "energy_meV_per_magnetic_atom": -31}, {"order": "spins opposed in 1/3 of the Cu–Mn pairs at 3.15 Å and none of the Mn–Mn pairs at 3.64 Å", "energy_meV_per_magnetic_atom": -15.1}, {"order": "parallel spins", "energy_meV_per_magnetic_atom": 0}, {"order": "spins opposed in half of the Cu–Mn pairs at 3.15 Å and all of the Mn–Mn pairs at 3.64 Å", "energy_meV_per_magnetic_atom": 57}]}, "structure": {"cell": {"a": 7.252}, "sites": [["Dy", "2a", 0, 0, 0], ["Cu", "6b", 0, 0.5, 0.5], ["Mn", "8c", 0.25, 0.25, 0.25], ["O", "24g", 0, 0.177, 0.2977]], "relaxed_in": "r²SCAN+U (U = 1.7 eV on Mn)", "starting_structure": "a calculated one from the Materials Project"}, "ground_state": {"method": "r²SCAN+U", "program": "our DFT code", "energy_above_hull_meV_per_atom": 9}, "notes_on_the_results": {"notes": ["By their coarse meshes of k-points, the list's energies can be several meV off.", "Spins are opposed in all of the Cu–Mn pairs at 3.14 Å and in none of the Cu–Cu pairs at 3.63 Å. The pairs that O bridges at over 140° are Mn–O–Mn at 3.63 Å (142°), all parallel.", "This is the lowest state found from 14 collinear starts. The list's distances and energies, per Cu or Mn atom, are from rougher runs with fewer k-points, on the structure relaxed from parallel spins. With the two compared states relaxed and with the full k-points, this state lies 52 meV per Cu or Mn atom below parallel spins. The list leaves out further states, from −11.6 up.", "The electrons with a U may settle in several states, and this is the lowest that a search found in this cell.", "It is a half-metal, with its gap in the minority spin.", "The crystal comes out as a metal with its U, which suits insulators: a U favours moments, and an order of charges or orbitals that would open a gap can be missed."]}}